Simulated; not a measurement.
{"formula": "Eu2O2(SO4)", "space_group": "C2/c", "property": "sound speeds, the Debye temperature, and rough estimates of the thermal conductivity", "method": {"name": "Christoffel's equation for sound, starting from the crystal as relaxed in LAK", "program": "VASP 6.6.1", "in_general": "The elastic constants, from strained cells in the ground state's own method, give the speeds and the Debye temperature. Cahill's model gives the conductivity of a glass, and Slack's formula a rough one for the crystal, with no scattering calculated and the anharmonicity guessed from Poisson's ratio. In our test on 51 measured crystals, with r²SCAN's elastic constants, Slack's was typically off by a factor of 2.6, either way. The ground state's own program gives the stresses. Our own scripts fit the elastic constants to them, and apply the published formulas.", "caveats": ["The ground state's runs didn't search the filling of the open d or f shell, so a state of lower energy, perhaps with a gap, may have been missed."]}, "structure": {"cell": {"a": 13.964, "b": 4.211, "c": 8.182, "beta": 107.46}, "sites": [["Eu", "8f", 0.1672, 0.0098, 0.0829], ["S", "4e", 0, 0.4477, 0.25], ["O", "8f", 0.0007, 0.2392, 0.3971], ["O", "8f", 0.0912, 0.3553, 0.7955], ["O", "8f", 0.246, 0.4809, 0.6229]], "relaxed_in": "LAK", "starting_structure": "a measured one from the Crystallography Open Database"}, "values": {"longitudinal_sound_speed_of_a_polycrystal_in_km/s": null, "shear_sound_speed_of_a_polycrystal_in_km/s": null, "Debye_mean_of_the_sound_speeds_in_km/s": null, "highest_sound_speed_in_any_direction_in_km/s": null, "lowest_sound_speed_in_any_direction_in_km/s": null, "acoustic_impedance_of_a_polycrystal_in_MRayl": null, "Debye_temperature_from_the_elastic_constants_in_K": null, "least_lattice_thermal_conductivity_at_300_K_by_Cahill's_model_in_W/(m_K)": null, "lattice_thermal_conductivity_at_300_K_by_Slack's_formula_in_W/(m_K)": null}, "notes_on_the_results": {"notes": ["Sound, from the elastic constants by VASP's LAK: not settled, since a strained cell's calculation failed."]}, "run_times": {"this_calculation": ["The learned potential PET-OMat, finite-difference Hessian to precondition DFT's relaxation, 7 runs (18 atoms): 16 to 19 s each on 4 vCPUs (AMD EPYC), summing to 2.0 min.", "VASP, LAK relaxation in a fixed cell for the elastic constants (18 atoms, 864 k-points, spin-polarised, 4 steps): 4.5 h on 32 vCPUs (AMD EPYC).", "VASP, LAK relaxation in a fixed cell for the elastic constants, unfinished (18 atoms, 864 k-points, spin-polarised): 5.0 h on 32 vCPUs (AMD EPYC).", "Together these used 303 vCPU-hours."]}}